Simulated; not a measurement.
{"formula": "Cs2GaH3P4O14", "space_group": "P2_1/c", "property": "band gap", "method": {"name": "HSE06, without phonons or spin–orbit coupling, but for the values that name the coupling", "program": "dft"}, "values": {"band_gap_eV": 7.09, "gap_type": "direct", "valence_top_at": "Γ", "conduction_bottom_at": "Γ", "least_direct_gap_eV": 7.09, "band_gap_with_spin_orbit_eV": 7.09}, "structure": {"cell": {"a": 5.089, "b": 7.976, "c": 17.003, "beta": 100.11}, "sites": [["Cs", "4e", 0.0214, 0.0936, 0.6356], ["Ga", "2a", 0, 0, 0], ["H", "2d", 0.5, 0, 0.5], ["H", "4e", 0.3443, 0.6869, 0.2321], ["P", "4e", 0.3364, 0.5671, 0.6746], ["P", "4e", 0.4683, 0.2241, 0.958], ["O", "4e", 0.1254, 0.0213, 0.1159], ["O", "4e", 0.2085, 0.7273, 0.7064], ["O", "4e", 0.2, 0.2055, 0.9841], ["O", "4e", 0.3032, 0.6409, 0.4864], ["O", "4e", 0.4382, 0.1395, 0.8714], ["O", "4e", 0.4726, 0.0374, 0.2424], ["O", "4e", 0.474, 0.5899, 0.0545]], "relaxed_in": "r²SCAN", "starting_structure": "a measured one from the Crystallography Open Database"}, "ground_state": {"method": "r²SCAN", "program": "dft", "energy_above_hull_meV_per_atom": 0, "band_gap_eV": 5.93, "magnetic_order": "none"}, "notes_on_the_results": {"notes": ["Spin–orbit coupling doesn't change the gap in r²SCAN on this structure, and so is taken not to change HSE06's."], "on_the_method": {"known_error": "In our tests on 19 crystals other than halides to which it gave over 6 eV, HSE06 missed the measured gap, mostly an edge of absorption, by 0.65 eV on average, and was usually too narrow."}}, "run_times": {"this_property": ["HSE06 single point with band energies (48 atoms, 8 k-points, bands at 4 k-points): 41 s on 16 vCPUs (AMD EPYC).", "r²SCAN+SOC single point with band energies (48 atoms, 16 k-points, with a search for the band edges over many further k-points): 36 s on 16 vCPUs (AMD EPYC).", "Together these used 21 vCPU-minutes.", "Of these, the runs added for a study of the band edges with spin–orbit coupling (methods run: r²SCAN+SOC) used 9.6 vCPU-minutes.", "A calculation may also rest on runs that weren't added for it."]}}